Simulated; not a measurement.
{"formula": "TaHSeS", "space_group": "R3m", "property": "electric field gradients and quadrupole couplings", "method": {"name": "r²SCAN+rVV10", "program": "dft", "known_error": "In our tests on 74 crystals, 83 quadrupole couplings of various elements lay typically 10% from the measured ones, and within 25% four times in five, though small ones can be far off."}, "notes": ["The gradients are for atoms at rest. Vzz is the tensor's principal value of largest size. A coupling is the size of eQVzz/h, for the isotope's tabulated quadrupole moment Q (Stone, IAEA, INDC(NDS)-0833, 2021).", "Spin–orbit coupling is left out, which can move the gradients at and beside Ta. In our tests it moved some heavy elements' by next to nothing, and Bi's in Bi₂Se₃ by over half.", "Our tests had no ²H.", "The remaining notes are on the crystal's structure and ground state.", "The gap in r²SCAN+rVV10 is typically 20 to 30% too narrow, by our tests.", "With spin–orbit coupling a gap in r²SCAN+rVV10 is usually too narrow, so it needn't be nearer the real one than the gap without."], "values": {"sites": {"Ta": {"Vzz_1e21_V_per_m2": -7.9, "asymmetry": 0.0, "isotope": "181Ta", "quadrupole_coupling_size_MHz": 605, "highest_NQR_line_MHz": 130}, "H": {"Vzz_1e21_V_per_m2": -0.86, "asymmetry": 0.0, "isotope": "2H", "quadrupole_coupling_size_MHz": 0.06, "highest_NQR_line_MHz": 0.045}, "Se": {"Vzz_1e21_V_per_m2": -2.18, "asymmetry": 0.0}, "S": {"Vzz_1e21_V_per_m2": -1.97, "asymmetry": 0.0, "Vzz_axis": "along c", "isotope": "33S", "quadrupole_coupling_size_MHz": 3.31, "highest_NQR_line_MHz": 1.65}}}, "structure": {"cell": {"a": 3.373, "c": 19.578}, "sites": [["Ta", "3a", 0, 0, 0], ["H", "3a", 0, 0, 0.3365], ["Se", "3a", 0, 0, 0.7574], ["S", "3a", 0, 0, 0.5852]], "relaxed_in": "r²SCAN+rVV10", "starting_structure": "a calculated one from the Alexandria database"}, "ground_state": {"method": "r²SCAN+rVV10", "program": "dft", "energy_above_hull_meV_per_atom": 1, "magnetic_order": "none"}, "notes_on_the_results": {"notes": ["By Löwdin's projections, S's p orbital along the axis of Vzz holds 1.54 electrons, and the two across it 1.46 each on average. These counts move charge from anions to cations, so they compare only between sites with like neighbours, and to about 0.03 electron. In our tests an imbalance of under 0.2 electron followed the gradient poorly."]}, "run_times": {"this_property": ["r²SCAN+rVV10 single point with electric field gradients (4 atoms, 722 k-points): 10 s on 4 vCPUs (Intel Xeon).", "r²SCAN+rVV10 single point (4 atoms, 722 k-points): 15 s on 4 vCPUs (Intel Xeon).", "Together these used 1.7 vCPU-minutes."]}}